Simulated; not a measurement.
{"formula": "GaGeSb", "space_group": "P-3m1", "property": "optical response and colour of a metal", "method": {"name": "r²SCAN+rVV10", "program": "dft", "known_error": "In our tests on 21 metals, its reflectance near 633 nm missed the measured one by 4 percentage points in the median, but by 19 to 28 in copper, TiN and AuAl₂, and in an earlier test by 38 in VN."}, "notes": ["The spectrum is that of independent particles, without local fields or spin–orbit coupling. The free electrons' damping isn't calculated, but taken as 0.1 eV. The transitions between bands are smeared by 0.1 eV, and their lifetimes, which would smooth peaks and dips, are left out.", "A reflectance is a flat surface's at normal incidence, and the colour is that of its mirror reflection in daylight. They and ε are means over polarisations. The film is free-standing and has that mean ε, and the sunlight is AM1.5G. The sphere is far smaller than the wavelength, and a value for a range is a mean over photon energy."], "caution": "Some of these results are doubtful; see the notes after them.", "structure": {"cell": {"a": 4.217, "c": 10.378}, "sites": [["Ga", "2c", 0, 0, 0.1177], ["Ge", "2d", "1/3", "2/3", 0.465], ["Sb", "2d", "1/3", "2/3", 0.2107]], "relaxed_in": "r²SCAN+rVV10", "starting_structure": "a calculated one from the Alexandria database"}, "values": {"unscreened_plasma_energy_of_free_electrons_eV": null, "polarisation_of_plasmon_and_onset": "none, as they are those of the mean ε", "lowest_plasmon_eV": null, "interband_onset_eV": null, "reflectance_percent": {"450 nm": 46, "550 nm": 43, "633 nm": 43, "650 nm": 43}, "permittivity_at_633_nm": {"ε1": 16, "ε2": 12}, "interband_ε2": {"0.5 eV": 2.2, "0.75 eV": 4.0, "1 eV": 3.6, "1.25 eV": 5.4, "1.5 eV": 13, "2 eV": 12, "3 eV": 20, "5 eV": 11}, "colour_CIELAB": {"L*": 72, "a*": 2, "b*": -3, "C*": 3}, "sunlight_absorbed_by_an_opaque_piece_percent": 58, "daylight_through_a_10_nm_film_percent": 28, "width_of_hyperbolic_range_eV": 0.0, "absorption_of_a_small_sphere_in_water_um2_per_um3": {"400 to 700 nm": 6.9, "700 to 1350 nm": 2.1}, "mean_interband_ε2_from_800_to_2500_nm": 5.4}, "ground_state": {"method": "r²SCAN+rVV10", "program": "dft", "energy_above_hull_meV_per_atom": 83, "magnetic_order": "none"}, "notes_on_the_results": {"notes": ["In this method it is a semimetal, whose few free carriers depend on how the Fermi level is smeared. Their plasma energy comes out about 1.1 eV (1.2 across c and 0.8 along c), which is too rough to count as a value, and the plasmon gets none either.", "Up to 8 eV, the mean ε₂ of the transitions between bands has a local peak of 25 at 3.8 eV. It is already over 1 at 0.3 eV, the lowest energy that is looked at, so no onset is given.", "At 633 nm, depending on the polarisation, it reflects 42% across c and 45% along c, a contrast of 4 points by the unrounded values.", "The absorption of a small sphere of it in water has no strong, clear peak between 0.5 and 5 eV, but rises to 46 μm² per μm³ by 5 eV. The sphere's plasmon needs ε₁ near −3.5 and a small ε₂.", "From 3.80 eV to 3.92 eV, ε₁ is negative for one polarisation and positive for another, and that is the widest of several such stretches. But to count as hyperbolic it has to be larger in size than ε₂ in both, and no such range is 0.05 eV wide. Within that stretch it comes nearest at 3.90 eV, where ε is −1.5 + 21i across c and 2.5 + 32i along c."]}, "run_times": {"this_property": ["r²SCAN+rVV10 single point with independent-particle optics (6 atoms, 450 k-points, 45 empty bands): 7.3 min on 4 vCPUs (AMD EPYC)."]}}